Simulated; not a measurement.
{"formula": "La2InSn", "space_group": "Imma", "property": "relaxed structure and formation energy", "method": {"name": "r²SCAN", "program": "dft", "known_error": "On alloys and other crystals with few anions or none in our tests, it missed measured formation enthalpies by 0.05 eV per atom and volumes by 1.5% on average. Its competing phases and elements may have used any of our builds. Put on one zero, their energies agreed within 0.13 meV per atom in nine of ten, but about one magnetic run in fifty ended in another state."}, "notes": ["A learned potential took the relaxation's first steps, and DFT finished it. No distortion of lower symmetry was looked for, except any that an order of spins or orbitals brings, so the crystal may be unstable against one.", "The values with spin–orbit coupling rest on a further run, with no atom moved and the spins started along c. All the others leave it out.", "The hull is built from a list of measured and predicted phases of these elements, in the same method. Most of those were relaxed by a learned potential and then loosely by DFT, which in a few left the potential's cell as it was.", "The states at the Fermi level are averaged over about 0.1 eV.", "The formation energy is relative to double hcp La, tetragonal In and grey Sn.", "r²SCAN puts grey tin, the reference for Sn, about 0.1 eV per atom too far below white tin, the metal (against the real difference in Mehl et al., arXiv:2010.07168). So a metal's formation energy can be about 0.1 eV too high for each Sn atom, as our fit to measured intermetallics also finds, with a wide scatter. That changes its energy above the hull only where elemental Sn is a competing phase."], "caution": "Some of these results are doubtful; see the notes after them.", "values": {"formation_energy_eV_per_atom": -0.764, "energy_above_hull_meV_per_atom": 63, "cohesive_energy_eV_per_atom": 4.14, "band_gap_eV": 0.0, "states_at_fermi_level_per_eV_per_atom": 0.59, "unenhanced_sommerfeld_coefficient_mJ_per_K2_per_mol_of_atoms": 1.4, "density_g_per_cm3": 7.03, "volume_Å3_per_atom": 30.19, "magnetic_order": "antiferromagnetic", "kind_of_order_is_decided_in_this_method": true, "net_moment_μB_per_formula_unit": 0.0, "formation_energy_with_spin_orbit_eV_per_atom": -0.767, "band_gap_with_spin_orbit_eV": 0.0, "states_at_fermi_level_with_spin_orbit_per_eV_per_atom": 0.59, "dimensions_of_bonding": 3, "is_polar": false, "nearest_neighbours_Å": {"In–Sn": 3.06, "La–Sn": 3.46}, "neighbours": {"La": "4 Sn (2 at 3.46 and 2 at 3.47 Å), 4 In (2 at 3.46 and 2 at 3.47 Å) and 5 La (2 at 3.56, 2 at 3.75 and 1 at 4.04 Å)", "In": "3 Sn (1 at 3.06 and 2 at 3.56 Å) and 8 La (4 at 3.46 and 4 at 3.47 Å)", "Sn": "3 In (1 at 3.06 and 2 at 3.56 Å) and 8 La (4 at 3.46 and 4 at 3.47 Å)"}, "lowest_mixture_of_other_formulas": [{"formula": "La4Sn3", "space_group": "I-43d", "share_of_atoms": 0.583, "formation_energy_eV_per_atom": -0.931, "structure_is_by_analogy": true}, {"formula": "La3In5", "space_group": "Cmcm", "share_of_atoms": 0.333, "formation_energy_eV_per_atom": -0.686, "structure_is_by_analogy": true}, {"formula": "LaIn", "space_group": "I4/mmm", "share_of_atoms": 0.083, "formation_energy_eV_per_atom": -0.66, "structure_is_from": "our own calculations"}], "energy_above_that_mixture_meV_per_atom": 63}, "structure": {"cell": {"a": 7.11, "b": 9.16, "c": 7.417}, "sites": [["La", "8g", 0.25, 0.0296, 0.25], ["In", "4e", 0, 0.25, 0.5438], ["Sn", "4e", 0, 0.25, 0.9567]], "relaxed_in": "r²SCAN", "before_relaxation": {"source": "a calculated one from the Alexandria database", "space_group": "Imma", "cell": {"a": 7.216, "b": 9.068, "c": 7.369}, "sites": [["La", "8g", 0.25, 0.0252, 0.25], ["In", "4e", 0, 0.25, 0.5385], ["Sn", "4e", 0, 0.25, 0.9613]]}}, "notes_on_the_results": {"notes": ["Another structure of this formula, one from Alexandria in space group Amm2, lies 54 meV per atom below the crystal. That structure has a formation energy of −0.817 eV per atom and 32.7 Å³ per atom, and is listed with 4 atoms in its primitive cell. On its own mesh of k-points, that structure's gap is zero in r²SCAN.", "Only some starts reach its moments, and DFT often gives such a metal moments that the real one lacks, so this one's may not be real."]}, "run_times": {"relaxation_and_ground_state": ["The learned potential PET-MAD, first guess at the structure, which DFT may not use (8 atoms): 16 s on 4 vCPUs (AMD EPYC).", "r²SCAN single point, 10 runs (8 atoms): from 10 s (5×5×5 k-mesh, light settings) to 71 s (5×5×5 k-mesh, spin-polarised, light settings) on 4 vCPUs (Intel Xeon), summing to 4.8 min.", "r²SCAN single point, 3 runs (spin-polarised): from 11 s to 28 s (both of those: 16 atoms, 64 k-points, light settings) on 16 vCPUs, summing to 57 s.", "r²SCAN relaxation, 3 runs (8 atoms, 192 k-points, spin-polarised): from 21 s (9 steps) to 44 s (5 steps) on 16 vCPUs, summing to 1.8 min.", "r²SCAN single point with band energies (8 atoms, 7×7×7 k-mesh, bands at 176 k-points, spin-polarised): 33 s on 16 vCPUs (AMD EPYC).", "r²SCAN single point with density of states (8 atoms, 96 k-points, 768-point k-mesh for the density of states, spin-polarised): 21 s on 16 vCPUs (AMD EPYC).", "r²SCAN+SOC single point with density of states (8 atoms, 96 k-points, 768-point k-mesh for the density of states): 83 s on 16 vCPUs (AMD EPYC).", "Together these used 1.7 vCPU-hours."]}}